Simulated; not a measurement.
{"formula": "CaSiCl", "space_group": "R-3m", "property": "spin–orbit splittings at the band edges", "method": {"name": "r²SCAN with spin–orbit coupling", "program": "dft", "known_error": "In our tests on 11 semiconductors with no atom heavier than tellurium, r²SCAN's split-off energies were typically 5% under the measured ones (in Carrier and Wei, arXiv:cond-mat/0403409), while its gaps are usually too narrow, and its spin splittings have had only one test against measurement (Sakano et al., arXiv:1205.3005)."}, "notes": ["The bands, and so the gap, were made self-consistent with spin–orbit coupling, with no atom moved.", "The crystal has an inversion, which with time reversal keeps every level twofold, so no band's spins are split.", "Coordinates of k are in the reciprocal axes of the conventional cell."], "caution": "The crystal's structure or ground state is in some doubt; see the notes after the results.", "structure": {"cell": {"a": 3.921, "c": 32.597}, "sites": [["Ca", "6c", 0, 0, 0.0763], ["Si", "6c", 0, 0, 0.347], ["Cl", "6c", 0, 0, 0.2119]], "relaxed_in": "r²SCAN+rVV10", "starting_structure": "a calculated one from the Alexandria database"}, "values": {"r²SCAN_gap_without_the_coupling_eV": 0.17, "r²SCAN_gap_with_the_coupling_eV": 0.17, "valence_top_at": "zone-boundary point k = (0, 0, 1.5)", "conduction_bottom_at": "zone-boundary point k = (0, 0.5, 1)", "valence_spin_splitting_meV": 0, "valence_spin_splitting_coefficient_α_eV_Å": 0, "conduction_spin_splitting_meV": 0, "conduction_spin_splitting_coefficient_α_eV_Å": 0}, "ground_state": {"method": "r²SCAN+rVV10", "program": "dft", "energy_above_hull_meV_per_atom": 56, "magnetic_order": "none"}, "notes_on_the_results": {"notes": ["Without the coupling, neither edge is a threefold level that lies clear of the other bands, so no split-off energy is given.", "The remaining notes are on the crystal's structure and ground state.", "In r²SCAN+rVV10, a gap as narrow as this crystal's is often half the real one, or less."]}, "run_times": {"this_property": ["r²SCAN single point, 2 runs (6 atoms): 7 s (100 k-points) and 9 s (338 k-points) on 4 vCPUs (Intel Xeon).", "r²SCAN single point with band energies, 3 runs (6 atoms, 169 k-points): from 8 s (bands at 11 k-points) to 13 s (bands at 89 k-points) on 4 vCPUs (Intel Xeon), summing to 30 s.", "r²SCAN+SOC single point with band energies (6 atoms, 98 k-points, with a search for the band edges over many further k-points): 8 s on 16 vCPUs (Intel Xeon).", "Together these used 5.2 vCPU-minutes."]}}